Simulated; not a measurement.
{"material": "amorphous Si₄₁B₂₃Ca₁₉Al₁₇ oxide", "nominal_atomic_percent": {"Al": 6.51, "B": 8.81, "Ca": 7.28, "O": 61.69, "Si": 15.71}, "how_its_cells_were_made": "The learned potential PET-MAD-S 1.6 cooled 6 melts of about 102 atoms (starting temperature 3900 to 4400 K) at 110 to 120 K/ps, with its pressure corrected to DFT's, to 45% of their starting temperature, and then to 300 K in a few ps. VASP, in r²SCAN+rVV10 without spin, then relaxed each glass's atoms and volume at 0 K. Springs kept the hot anions from pairing. So fast a quench leaves more disorder than a real glass has, and the composition may really crystallise or unmix.", "cell": "Number 6 of 6. One cell's values scatter about the glass's.", "atoms_in_the_cell": {"Al": 7, "B": 9, "Ca": 7, "O": 63, "Si": 16}, "structure": {"method": "A learned potential's quench, last relaxed in r²SCAN+rVV10 by our DFT code.", "cubic_cell_side_angstrom": 11.147, "positions_angstrom": {"Al": [[1.16, 10.45, 10.66], [5.6, 0.13, 11.12], [9.32, 4.16, 9.11], [3.31, 0.25, 1.64], [9.88, 9.06, 0.82], [7.55, 3.83, 2.69], [5.29, 7.5, 2.01]], "B": [[3.31, 5.26, 9.14], [7.76, 10.2, 10.44], [3.85, 9.2, 0.49], [2.55, 4.55, 0.2], [1.54, 2.37, 5.42], [6.2, 5.25, 0.41], [6.25, 9.58, 3.9], [0.43, 6.33, 4.5], [5.75, 5.34, 8.95]], "Ca": [[8.11, 9.88, 6.32], [8.04, 0.46, 2.46], [3.04, 5.02, 6.14], [1.17, 2.63, 8.52], [8.1, 7.75, 8.99], [4.43, 3.1, 1.98], [2.26, 6.71, 2.48]], "O": [[0.43, 7.18, 8.02], [2.16, 5.27, 8.37], [4.6, 3.93, 4.43], [7.17, 7.97, 6.77], [2.48, 1.76, 1.51], [7.36, 11.13, 0.22], [9.41, 9.23, 2.5], [2.71, 4.69, 1.51], [10.86, 4.55, 8.29], [9.64, 3.04, 10.37], [10.06, 4.79, 1.09], [3.1, 10.77, 5.82], [6.53, 2.49, 3.47], [10.55, 1.73, 7.82], [10.55, 5.76, 5.17], [2.77, 10.15, 0.43], [5.42, 6.08, 5.71], [6.13, 8.79, 2.8], [6.63, 5.97, 8.13], [10.24, 7.38, 0.74], [3.3, 5.33, 10.48], [8.7, 6.97, 3.79], [8.97, 4.26, 3.7], [8.58, 9.19, 10.76], [9.94, 8.92, 5.02], [4.91, 0.9, 1.34], [8.55, 2.64, 1.7], [5.36, 0.9, 9.56], [0.88, 10.52, 4.37], [3.17, 10.69, 3.18], [3.74, 8.08, 1.25], [5.21, 9.61, 4.85], [11.13, 2.37, 1.24], [6.73, 5.22, 3.53], [7.28, 1.13, 7.61], [11.06, 10.26, 0.64], [0.98, 9.41, 9.31], [6.05, 4.97, 10.19], [0.17, 2.27, 5.29], [0.55, 5.91, 10.39], [5.02, 9.61, 11.1], [6.37, 4.16, 1.22], [7.31, 10.39, 4.17], [2.27, 1.69, 4.45], [10.0, 0.08, 5.87], [4.46, 5.17, 8.4], [7.99, 3.64, 8.17], [8.05, 5.58, 5.94], [1.73, 6.01, 4.63], [6.12, 6.54, 0.82], [1.32, 1.06, 10.37], [1.86, 3.48, 10.75], [9.13, 5.8, 9.93], [8.78, 2.34, 5.91], [0.14, 7.34, 3.5], [5.38, 10.64, 7.24], [5.04, 1.19, 5.16], [9.67, 8.99, 8.04], [7.18, 10.18, 9.14], [0.74, 9.44, 6.73], [6.34, 3.17, 6.19], [2.13, 3.04, 6.44], [4.44, 6.42, 3.24]], "Si": [[1.35, 2.13, 0.44], [0.11, 8.81, 8.1], [0.61, 5.79, 8.77], [9.79, 3.18, 0.81], [6.82, 6.44, 6.54], [5.34, 5.47, 4.18], [7.64, 2.62, 7.02], [9.79, 8.12, 3.59], [9.0, 5.56, 4.6], [10.21, 1.67, 6.3], [2.35, 0.06, 4.43], [4.72, 10.84, 5.76], [5.67, 2.63, 4.83], [10.23, 5.99, 0.01], [6.23, 0.21, 8.43], [11.03, 10.02, 5.51]]}}, "density": {"method": "The volume that VASP's r²SCAN+rVV10 gave after the learned potential's quench.", "known_error": "It was 4% from the measured density (root mean square) in 45 oxide glasses and dense films.", "g_per_cm3": 2.43}, "thermal_conductivity": {"method": "Calculated by the harmonic theory of Allen and Feldman, in r²SCAN+rVV10 without spin, by our plane-wave PAW DFT code. That relaxed the cell's atoms again at its volume, to 0.003 eV/Å, and found its force constants by perturbation theory, at 500 eV and Γ. They were interpolated to 4×4×4 wavevectors, with the long-ranged forces of the Born charges. A mode's diffusivity sums its couplings to the others by the heat flux, and we gave that sum's delta function a Gaussian's standard deviation of 1.5 meV, which is four spacings of the lower half of the modes. The modes have Bose–Einstein statistics, and the structure is frozen at every temperature. Anharmonicity, the long free paths of sound waves, any electrons' heat and a film's interfaces are left out.", "known_error": "It usually reads low, and it failed its check on films. For about 55 bulk oxide glasses at room temperature, it gave a median 0.8 of the measured value, and 0.65 to 1.1 for eight in ten. About a quarter of those were measured as diffusivities, which we multiplied by our own heat capacities. For 19 oxide and nitride films the median was 0.8 too, but that range was 0.5 to 1.6, and it predicted the changes between one laboratory's films no better than assuming none. In–Zn and In–Ga–Zn oxides read 0.45 to 0.75, and no oxide of Hf or Zr could be checked. Other temperatures are nearly unchecked, and the cold values can be much lower still, as Si₃N₄'s was at 100 K.", "at_300_k_w_per_m_k": 0.783, "along_x_y_and_z_at_300_k_w_per_m_k": [0.74, 0.803, 0.808], "by_temperature_w_per_m_k": {"100 K": 0.414, "150 K": 0.56, "200 K": 0.66, "250 K": 0.731, "300 K": 0.783, "400 K": 0.855, "500 K": 0.9, "600 K": 0.929}}, "dielectric_response": {"method": "Perturbation theory in r²SCAN+rVV10 by our DFT code, on a shifted 2×2×2 mesh, with the ions' part from the harmonic modes at Γ. One soft mode can dominate that part in a cell.", "known_error": "These weren't themselves checked against measurements. In 356 oxide cells both constants were a median 2% above those of a method in VASP, whose static constant erred by about 25% against measured oxides. That one was 1.6 to 1.8 times too high for five of nine films with much La or Zr, and only 0.4 to 0.6 of the four highest measured constants, those of Nb₂O₅, SrTa₂O₆, LaLuO₃ and a bismuth borate.", "electronic_dielectric_constant": 2.38, "static_dielectric_constant": 7.13, "mean_born_charges_e": {"Al": 2.63, "B": 2.13, "Ca": 2.36, "O": -1.65, "Si": 3.12}}, "run_times": ["r²SCAN+rVV10 relaxation, perturbation theory with a field and Allen–Feldman sums in our DFT code (102 atoms): 416 s on 16 vCPUs (AMD EPYC)."]}